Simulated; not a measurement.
{"formula": "LaMg3Bi3", "space_group": "R-3", "property": "point defect", "of": {"defect": "Mg vacancy"}, "method": {"name": "HSE06 supercell at one k-point, with the atoms held where r²SCAN+rVV10 left them after a search in PBEsol, and corrected for its size", "program": "VASP 6.6.1, with our DFT code for the band gap and the permittivities, our DFT code for the step to the valence-band top, our DFT code for the search for higher spins, and pydefect 0.10.1 for the correction", "known_error": "This sort of defect wasn't checked systematically, but donors' levels deeper than 0.1 eV were 0.3 eV from measured ones on average, and anion vacancies' 0.5 eV. Any check of this hybrid's levels against measurement, here or in the notes, used r²SCAN's step from the supercell's highest filled level to the valence-band top. None was repeated with the hybrid's own step, which is used here. That step is calculated in our DFT code, and is taken to be the same in VASP."}, "notes": ["Charges from +2 to −2 were calculated, in a supercell of 56 atoms whose images lie 12.2 Å apart. There, at one mean-value k-point, away from Γ, VASP relaxed 30 defect structures with PBEsol, and then, with r²SCAN+rVV10, the best at each charge that the defect held. A relaxation stops, often at its first step in the second functional, once it is predicted to gain under 4 meV more in the first or 8 meV in the second, and that gain is counted. One that runs out of steps may have up to 50 meV left. The size correction (after Kumagai and Oba) uses a static permittivity of 18 to 24 by axis.", "A shallow level's depth isn't the hybrid's own, since the model takes its mass and permittivity from the study in r²SCAN.", "The remaining notes are on the crystal's structure and ground state.", "Without spin–orbit coupling, the gap in r²SCAN+rVV10 of a compound of Pb, Bi or Po can be far wider than the real one, as it is in PbTe and Bi₂Te₃.", "With spin–orbit coupling a gap in r²SCAN+rVV10 is usually too narrow, so it needn't be nearer the real one than the gap without."], "caution": "Some of these results are doubtful; see the notes after them.", "structure": {"cell": {"a": 8.25, "c": 22.95}, "sites": [["La", "6c", 0, 0, 0.1663], ["Mg", "18f", 0.0022, 0.3343, 0.6235], ["Bi", "18f", 0.0014, 0.3319, 0.42]], "relaxed_in": "r²SCAN+rVV10", "starting_structure": "a guess, made by putting other elements into another crystal's structure, and relaxing or resizing it with learned potentials"}, "values": {"host_band_gap_eV": 1.04, "stable_charges": [0, -1, -2], "further_charges_may_be_stable": true, "transition_levels": [{"charges": "0/-1", "above_valence_band_eV": 0.01, "below_conduction_band_eV": 1.03, "kind": "shallow acceptor"}, {"charges": "-1/-2", "above_valence_band_eV": 0.05, "below_conduction_band_eV": 1.0, "kind": "shallow acceptor"}]}, "ground_state": {"method": "r²SCAN+rVV10", "program": "our DFT code", "energy_above_hull_meV_per_atom": 0, "magnetic_order": "none"}, "notes_on_the_results": {"notes": ["VASP then ran HSE06 on four of the defect's structures and on the perfect cell, with the atoms held. Those are the states that were stable in r²SCAN or might become so. The valence-band top is the perfect cell's highest level, moved by HSE06's own step from its k-point to the true top, and the gap of 1.0 eV is HSE06's by our DFT code. These values leave out spin–orbit coupling, which narrows the ground state's gap by 0.48 eV. The step from the perfect cell's highest filled level to the valence-band top is 0.21 eV, by two HSE06 runs in our DFT code on r²SCAN+rVV10's structures: the perfect supercell at its one k-point, and the crystal's own cell on a k-mesh. Having only one k-point shifts that level, usually downwards through the exact exchange, and counting the step from it cancels that error.", "A hybrid can put a charge's structures and spins in another order than r²SCAN+rVV10 does, and tends to favour bonds between anions. So any other one that r²SCAN+rVV10 had relaxed was to be repeated too, if by r²SCAN+rVV10's differences of energy it would come within 0.2 eV of being stable in HSE06, within 0.5 eV at a charge that HSE06 hadn't yet run, or within 0.8 eV where it has more such bonds than r²SCAN+rVV10's choice. That added one run, at a charge of +2, but that changes none of the stable states. One further state at a charge of +2 was left out, since r²SCAN+rVV10 holds its carriers only loosely. It may be stable all the same.", "As the Fermi level rises through the gap, the defect's charge goes from 0 to −1, then −2. (0/−1) is shallow: no deeper state of its hole was found, and a hydrogen-like model with a calculated band mass of 0.35 free-electron masses binds it by roughly 0.012 eV. (−1/−2) is shallow: no deeper state of its hole was found, and a hydrogen-like model with a calculated band mass of 0.35 free-electron masses binds it by roughly 0.047 eV. No positive state was found to be stable in the gap (though the crossing (+1/−2) lies only 0.04 eV inside the valence band).", "Counting from the valence-band top, the study from r²SCAN+rVV10's energies, in the same gap, has (0/−1) at 0.04 eV; (−1/−2) shallow, about 0.047 eV from the valence-band top by a hydrogen-like model.", "At a charge of −2, its 4 nearest Bi (at first 2.91 to 2.98 Å away) move by up to 0.2 Å outwards and 0.1 Å inwards, and its 3 nearest Mg (at first 3.38 to 3.41 Å away) move about 0.2 Å inwards.", "Where a closed shell's last filled and first empty orbitals lay close in energy and were at least partly localised, our DFT code relaxed it in r²SCAN+rVV10 both without spin and as a triplet. For the charge of 0, where they lay 0.34 eV apart, the triplet was then relaxed in VASP too, and there it lies 0.14 eV lower than the closed shell once the spread carriers have moved with the band edges (0.24 eV lower before), and so takes its place. So the spin at 0 is unsure in r²SCAN+rVV10. Our DFT code then ran HSE06 on both spins, each held at its own structure in r²SCAN+rVV10. In HSE06 the triplet at 0 is 0.11 eV lower than the closed shell, but the closed shell is kept, since the other's wide orbital gains too much by exchange with itself in so small a cell. That is too near for HSE06 to settle the spin. At the closed shell's structure instead, the triplet lies 0.32 eV higher than the closed shell. No state with opposed spins and no net moment was sought.", "In HSE06 some of the charge is in a band at a charge of −1, so that state is left out.", "At a charge of 0 or above, the vacancy's holes can bond the anions around it in many ways. So further starting structures brought those anions together, or moved one towards the empty site. The most promising new structures, if any, were also relaxed in r²SCAN+rVV10, and count where it finds them clearly lower. A still lower one isn't ruled out. Much of the conduction-band bottom lies on La, whose 4f levels r²SCAN+rVV10 misplaces, so the defect's levels are less sure than usual.", "These further numbers aren't settled. A state at a charge of −1 isn't counted, since some of the charge is in a band. If it is counted, then by HSE06's own states, at +1, 0, −1 and −2, (−1/−2) lies 0.14 eV above the valence-band top. The energy of so spread a hole depends on the cell. At its one k-point, the perfect crystal's highest filled level lies 0.21 eV below the valence-band top, and the hole gains up to 0.07 eV by exchange with itself."]}, "run_times": {"this_property": ["Our DFT code, r²SCAN single point, 2 runs (14 atoms): 7 s (25 k-points) and 18 s (98 k-points) on 4 vCPUs (AMD EPYC).", "Our DFT code, r²SCAN single point with band energies, 2 runs (14 atoms, 25 k-points): 8 s (bands at 32 k-points) and 15 s (bands at 44 k-points) on 16 vCPUs (AMD EPYC).", "Our DFT code, r²SCAN single point with band energies (14 atoms, 25 k-points, bands at 15 k-points): 11 s on 4 vCPUs (AMD EPYC).", "Our DFT code, HSE06 single point with band energies (14 atoms, 50 k-points, bands at 1 k-point): 2.5 min on 16 vCPUs (AMD EPYC).", "Our DFT code, r²SCAN single point with band energies (14 atoms, 50 k-points, bands at 4 k-points): 26 s on 4 vCPUs (Intel Xeon).", "Our DFT code, r²SCAN DFPT Γ-point phonons, permittivity and Born charges with their ground state (14 atoms, 4×4×4 k-mesh, 6×6×6 k-mesh for the density and further k-points of its own for the field's response): 3.4 min on 16 vCPUs (AMD EPYC).", "pydefect, finite-size charge corrections, 26 runs: 2 to 5 s each on 4 vCPUs, summing to 62 s.", "Our DFT code, r²SCAN+rVV10 relaxation of a supercell's atoms, to compare its spins, 4 runs (55 atoms, 1 k-point): from 54 s (2 steps) to 4.3 min (spin-polarised, 6 steps) on 4 vCPUs (Intel Xeon), summing to 8.9 min.", "Our DFT code, HSE06 single point of a supercell, to compare its spins, 3 runs (55 atoms, 1 k-point): from 2.7 min to 3.4 min (spin-polarised) on 4 vCPUs (Intel Xeon), summing to 9.4 min.", "Our DFT code, HSE06 single point of the perfect supercell for the step to the valence-band top (56 atoms, 1 k-point): 94 s on 16 vCPUs (Intel Xeon).", "Our DFT code, HSE06 single point with band edges for the step to the valence-band top (14 atoms, 64 k-points): 80 s on 16 vCPUs (Intel Xeon).", "Its runs, timed or not, include those on the perfect crystal, and the semilocal search for the defect's structures."]}}